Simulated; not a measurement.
{"formula": "RbGa3I4", "space_group": "Cmmm", "property": "electric field gradients and quadrupole couplings", "method": {"name": "r²SCAN+rVV10", "program": "dft", "known_error": "In our tests on 74 crystals, 83 quadrupole couplings of various elements lay typically 10% from the measured ones, and within 25% four times in five, though small ones can be far off."}, "notes": ["The gradients are for atoms at rest. Vzz is the tensor's principal value of largest size. A coupling is the size of eQVzz/h, for the isotope's tabulated quadrupole moment Q (Stone, IAEA, INDC(NDS)-0833, 2021). A site's number counts its element's sites in the structure's order.", "Spin–orbit coupling is left out, which can move the gradients at and beside I. In our tests it moved some heavy elements' by next to nothing, and Bi's in Bi₂Se₃ by over half.", "The remaining notes are on the crystal's structure and ground state.", "The gap of a halide in r²SCAN+rVV10 is typically 25 to 35% too narrow, by our tests."], "structure": {"cell": {"a": 9.576, "b": 13.458, "c": 4.731}, "sites": [["Rb", "2a", 0, 0, 0], ["Ga", "2b", 0.5, 0, 0], ["Ga", "4f", 0.25, 0.25, 0.5], ["I", "4h", 0.2697, 0, 0.5], ["I", "4i", 0, 0.2595, 0]], "relaxed_in": "r²SCAN+rVV10", "starting_structure": "a calculated one from the Alexandria database"}, "values": {"sites": {"Rb": {"Vzz_1e21_V_per_m2": 0.95, "asymmetry": 0.78, "isotope": "87Rb", "quadrupole_coupling_size_MHz": 3.08, "highest_NQR_line_MHz": 1.69}, "Ga1": {"Vzz_1e21_V_per_m2": -0.3, "asymmetry": 0.24, "isotope": "69Ga", "quadrupole_coupling_size_MHz": 1.25, "highest_NQR_line_MHz": 0.629}, "Ga2": {"Vzz_1e21_V_per_m2": -0.4, "asymmetry": 0.67, "isotope": "69Ga", "quadrupole_coupling_size_MHz": 1.66, "highest_NQR_line_MHz": 0.892}, "I1": {"Vzz_1e21_V_per_m2": 8.7, "asymmetry": 0.09, "Vzz_axis": "along b (towards a neighbouring Ga)", "isotope": "127I", "quadrupole_coupling_size_MHz": 145, "highest_NQR_line_MHz": 43.4}, "I2": {"Vzz_1e21_V_per_m2": -8.71, "asymmetry": 0.12, "Vzz_axis": "along b (along its bonds to Ga and Rb)", "isotope": "127I", "quadrupole_coupling_size_MHz": 145, "highest_NQR_line_MHz": 43.3}}}, "ground_state": {"method": "r²SCAN+rVV10", "program": "dft", "energy_above_hull_meV_per_atom": 158, "magnetic_order": "none"}, "notes_on_the_results": {"notes": ["By Löwdin's projections, I1's p orbital along the axis of Vzz holds 1.72 electrons, and the two across it 1.80 each on average; I2's p orbital along the axis of Vzz holds 1.80 electrons, and the two across it 1.72 each on average. These counts move charge from anions to cations, so they compare only between sites with like neighbours, and to about 0.03 electron. In our tests an imbalance of under 0.2 electron followed the gradient poorly."]}, "run_times": {"this_property": ["r²SCAN+rVV10 single point with electric field gradients (8 atoms, 120 k-points): 19 s on 4 vCPUs (Intel Xeon).", "r²SCAN+rVV10 single point (8 atoms, 120 k-points): 25 s on 4 vCPUs (Intel Xeon).", "Together these used 2.9 vCPU-minutes."]}}